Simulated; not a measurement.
{"formula": "Cs2TeI6", "space_group": "Fm-3m", "property": "point defect", "of": {"defect": "Co on Te's site"}, "method": {"name": "r²SCAN+rVV10 supercell at one k-point, searched from several starting structures in PBEsol, corrected for its size, and set against HSE06's band edges", "program": "VASP 6.6.1, with our DFT code for the band edges and the permittivity, and pydefect 0.10.1 for the correction", "known_error": "Twenty-nine levels of Ti to Cu, nearly all in tetrahedral semiconductors, were 0.2 eV from measured ones on average, but both in gaps of over 3.5 eV were 0.8 too high; formation energies were 0.5 eV off for Schottky and Frenkel pairs, nearly all in halides, and a like calculation of neutral oxygen vacancies was 0.8 eV off."}, "notes": ["Charges from +3 to −3 were calculated, in a supercell of 54 atoms whose images lie 14.3 Å apart. There, at one mean-value k-point, away from Γ, VASP relaxed 36 defect structures with PBEsol, and then, with r²SCAN+rVV10, the best at each charge that the defect held. A relaxation stops, often at its first step in the second functional, once it is predicted to gain under 4 meV more in the first or 8 meV in the second, and that gain is counted. One that runs out of steps may have up to 50 meV left. The size correction (after Kumagai and Oba) uses a static permittivity of 9.0.", "Only the nearest neighbours are listed, so longer bonds may be left out.", "The remaining notes are on the crystal's structure and ground state.", "The gap of a halide in r²SCAN+rVV10 is typically 25 to 35% too narrow, by our tests.", "With spin–orbit coupling a gap in r²SCAN+rVV10 is usually too narrow, so it needn't be nearer the real one than the gap without."], "caution": "Some of these results are doubtful; see the notes after them.", "values": {"stable_charges": null, "transition_levels": null, "formation_energy_with_fermi_level_at_valence_band_top_eV": null, "formation_energy_with_fermi_level_in_mid_gap_eV": null}, "structure": {"cell": {"a": 11.683}, "sites": [["Cs", "8c", 0.25, 0.25, 0.25], ["Te", "4a", 0, 0, 0], ["I", "24e", 0.252, 0, 0]], "relaxed_in": "r²SCAN+rVV10", "starting_structure": "a calculated one from the Materials Project"}, "ground_state": {"method": "r²SCAN+rVV10", "program": "our DFT code", "energy_above_hull_meV_per_atom": 0, "magnetic_order": "none"}, "notes_on_the_results": {"notes": ["The band edges are HSE06's, by our DFT code, 1.8 eV apart. Aligned by the mean electrostatic potential, HSE06's valence-band top lies 0.19 eV below r²SCAN+rVV10's, and its conduction-band bottom 0.13 eV above r²SCAN+rVV10's, whose gap is 1.46 eV with the supercell's settings. These values leave out spin–orbit coupling, which narrows the ground state's gap by 0.23 eV. Unless it is said below, a deep level stays put while those edges move, so its depth changes by that edge's shift.", "The defect's levels aren't settled, since at a charge of +1 and −3 a run didn't finish or didn't settle.", "The study goes on without counting those runs of the defect, so none of the numbers below is settled. As the Fermi level rises through the gap, the defect's charge goes from 0 to −1, then −2. (0/−1) lies 1.10 eV above the valence-band top and 0.68 eV below the conduction-band bottom: its hole traps itself on a pair of I that were 3.74 Å apart. That comes from the closed shell's own orbital, counted from the band edge, which avoids the self-interaction that spreads such a carrier. This level moves with that edge, so HSE06's shift is no part of its depth. (−1/−2) lies 1.59 eV above the valence-band top and 0.19 eV below the conduction-band bottom.", "At a charge of −1, it has 6 I at 2.65 Å, where Te had 6 I at 2.94 Å. At a charge of −2, with three unpaired electrons and 90% of the atoms' spin on one Co, it has 6 I at 2.82 Å, where Te had 6 I at 2.94 Å. At a charge of 0 the defect has the trapped hole. It is shared by two I, which close from 3.74 to 3.44 Å and hold 36% and 29% of its orbital.", "Formation energy, not settled: 1.36 eV with the Fermi level in mid-gap (1.36 eV at the valence-band top and 0.50 eV at the conduction-band bottom), with chemical potentials, counted from the elements at 0 K, of −0.58 eV for Co and 0.00 eV for Te, in equilibrium with elemental Te, solid CsI from the Materials Project and solid CoTe₂ from the Materials Project. By these energies the crystal can't form from I₂ at 1000 K and 1 bar (−1.06 eV for I), so the growth that needs the least of that gas is taken, whether or not it is the best.", "At a charge of 0 the defect can capture an electron from the conduction-band bottom, which frees 0.68 eV. Its luminescence isn't settled, since its levels aren't, so these numbers are only for information. The atoms then move, by 7.0 amu^½ Å in mass-weighted distance, and give 0.44 eV to phonons, so the emission peaks at 0.24 eV. Of that relaxation, 0.12 eV is the correction for the cell's size, mostly for the ions' polarisation beyond it. The motion and its forces are only those within the cell. By the forces that set off that motion, the phonons' mean energy is 12 meV, and so the Huang–Rhys factor is 36. That makes the band 0.17 eV wide at half its height in the cold, and 0.36 eV at 300 K. The two states' parabolas cross 0.03 eV up, which is the classical barrier to capture without light. Any error in HSE06's gap passes into these energies.", "At a charge of +1 and −3 at least one starting structure didn't settle, or rearranged the whole cell, and is left out. Where Co has a partly filled d or f shell, its levels are less sure, since r²SCAN misplaces such a shell. The spin isn't settled, since with two unpaired electrons the charge of −1 lies only about 0.12 eV higher than with none. That near the conduction-band bottom, and at so high a charge, (−1/−2) may not lie in the gap at all, given the error of the correction for the cell's size."]}, "run_times": {"this_property": ["Our DFT code, r²SCAN single point, 2 runs (9 atoms): 7 s (3×3×3 k-mesh) and 9 s (5×5×5 k-mesh) on 4 vCPUs (Intel Xeon).", "Our DFT code, r²SCAN single point with band energies, 3 runs (9 atoms, 3×3×3 k-mesh): from 9 s (bands at 15 k-points) to 11 s (bands at 22 k-points) on 4 vCPUs (Intel Xeon), summing to 30 s.", "Our DFT code, HSE06 single point (9 atoms, 4×4×4 k-mesh): 51 s on 16 vCPUs (Intel Xeon).", "Our DFT code, r²SCAN single point with band energies (9 atoms, 4×4×4 k-mesh, bands at 4 k-points): 11 s on 4 vCPUs (Intel Xeon).", "Our DFT code, r²SCAN DFPT Γ-point phonons, permittivity and Born charges with their ground state (9 atoms, 4×4×4 k-mesh, further k-points of its own for the field's response): 54 s on 16 vCPUs (Intel Xeon).", "pydefect, finite-size charge corrections, 48 runs: 1 to 4 s each on 4 vCPUs, summing to 2.0 min.", "Its runs, timed or not, include those on the perfect crystal, and any on an element, but not those behind its hull of competing phases."]}}